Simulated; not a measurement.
{"material": "Sn(100) on MoSi-ended Mo₃Si(001) (A15 structure)", "family": "metal films on silicides and a germanide", "design": {"metal": "Sn(100)", "substrate": "Mo3Si(001):MoSi"}, "interface": "Sn(100) on MoSi-ended Mo₃Si(001) (A15 structure)", "metal_structure": "β-tin", "model": "A clean film on a clean face, at 0 K. It is strained to a common cell with at least six of its atoms to a layer, and never to a smaller one or a multiple of that, even where the two lattices match, so it usually meets the face at many different sites. The work of adhesion is the work to part them, or twice the metal's surface energy if that is less. The contact angle follows from it by the Young–Dupré equation.", "method": "r²SCAN+rVV10 with PAW at 450 eV, in the DFT code. The learned potential PET-MAD searched for the face's reconstruction and the film's placing, and DFT relaxed the lowest that it found, with the ceramic's lower half held and the film's outer layers rigid. There is no dipole correction. Each material's crystal and surface energy, and an insulator's band edges, were calculated once beforehand, and aren't among this design's timed runs.", "check_against_measurements": {"summary": "No measurement of wetting was found for these crystals, so the values are unchecked. On insulating oxides and halides, the same method's changes were 0.73 J/m² off, against 0.84 for predicting none.", "properties": {}}, "warnings": ["This face's ending names its highest atoms, or an ionic crystal's highest cation, which needn't make up its whole outer plane."], "caution": "Some of these results are doubtful; see the notes after them.", "work_of_adhesion_J_per_m2": 1.19, "work_to_part_J_per_m2": 1.96, "work_to_part_before_sides_relax_J_per_m2": 2.41, "work_to_part_by_PET_MAD_J_per_m2": 1.86, "given_back_as_sides_relax_J_per_m2": {"film": 0.31, "ceramic": 0.15}, "contact_angle_degrees": 0, "metal_surface_energy_J_per_m2": 0.59, "ceramic_surface_energy_mean_of_both_faces_J_per_m2": 3.13, "first_layer_above_highest_ceramic_atom_angstrom": 2.39, "first_layer_to_nearest_ceramic_atom": {"Sn–Mo": {"least_angstrom": 2.83, "mean_angstrom": 2.91, "film_atoms": 10, "film_atoms_near_the_least": 10, "near_means_within_angstrom": 0.35}, "Sn–Si": {"least_angstrom": 2.86, "mean_angstrom": 3.2, "film_atoms": 10, "film_atoms_near_the_least": 6, "near_means_within_angstrom": 0.35}}, "in_the_top_angstrom_of_a_cell_of_the_bare_face": "1 Si and 2 Mo", "area_angstrom2": 95.0, "film_principal_strains": [0.0508, -0.0229], "angle_as_laid_between_film_shortest_in_plane_bond_and_face_shortest_repeat_degrees": 4.4, "k_mesh": [4, 2, 1], "crystals": ["Mo₃Si is indexed in Pm-3n, with a = 4.874 Å, as DFT relaxed it. It started from the Crystallography Open Database's entry 1539541, which PET-MAD relaxed first."], "structure_relaxed_by_PET_MAD": {"cell_angstrom": [[4.874, 4.874, 0.0], [-9.748, 9.748, 0.0], [0.0, 0.0, 30.687]], "elements": ["Mo", "Mo", "Mo", "Mo", "Mo", "Mo", "Mo", "Mo", "Si", "Si", "Si", "Si", "Mo", "Mo", "Mo", "Mo", "Mo", "Mo", "Mo", "Mo", "Mo", "Mo", "Mo", "Mo", "Si", "Si", "Si", "Si", "Mo", "Mo", "Mo", "Mo", "Mo", "Mo", "Mo", "Mo", "Mo", "Mo", "Mo", "Mo", "Si", "Si", "Si", "Si", "Mo", "Mo", "Mo", "Mo", "Mo", "Mo", "Mo", "Mo", "Mo", "Mo", "Mo", "Mo", "Si", "Si", "Si", "Si", "Mo", "Mo", "Mo", "Mo", "Sn", "Sn", "Sn", "Sn", "Sn", "Sn", "Sn", "Sn", "Sn", "Sn", "Sn", "Sn", "Sn", "Sn", "Sn", "Sn", "Sn", "Sn", "Sn", "Sn", "Sn", "Sn", "Sn", "Sn", "Sn", "Sn", "Sn", "Sn", "Sn", "Sn", "Sn", "Sn", "Sn", "Sn", "Sn", "Sn", "Sn", "Sn", "Sn", "Sn"], "positions_angstrom": [[-3.651, 4.841, 13.813], [-3.639, 9.686, 13.818], [-8.506, 9.823, 13.813], [1.231, 4.879, 13.78], [-1.235, 4.861, 13.785], [-1.242, 9.672, 13.812], [-6.107, 9.806, 13.832], [3.649, 4.902, 13.818], [2.432, 7.311, 13.722], [-2.476, 7.257, 13.763], [-2.442, 12.182, 13.807], [2.471, 2.49, 13.759], [-0.025, 7.296, 12.768], [-4.895, 7.288, 12.831], [-4.857, 12.209, 12.832], [0.023, 2.45, 12.768], [2.442, 6.09, 11.425], [-2.454, 6.074, 11.433], [-2.446, 10.95, 11.463], [-7.297, 10.974, 11.434], [-2.444, 3.656, 11.426], [-2.452, 8.52, 11.431], [-7.303, 8.545, 11.468], [2.454, 3.673, 11.433], [-4.889, 4.872, 11.445], [-4.876, 9.749, 11.455], [0.013, 0.004, 11.446], [-0.002, 4.874, 11.415], [-0.007, 7.31, 10.299], [-4.883, 7.309, 10.342], [-4.863, 12.186, 10.342], [0.009, 2.435, 10.299], [-3.656, 4.874, 9.016], [-3.656, 9.748, 9.016], [-8.53, 9.748, 9.016], [1.218, 4.874, 9.016], [-1.218, 4.874, 9.016], [-1.218, 9.748, 9.016], [-6.093, 9.748, 9.016], [3.656, 4.874, 9.016], [-2.437, 2.437, 9.016], [-2.437, 7.311, 9.016], [-7.311, 7.311, 9.016], [2.437, 2.437, 9.016], [-0.0, 7.311, 7.788], [-4.874, 7.311, 7.788], [-4.874, 12.185, 7.788], [-0.0, 2.437, 7.788], [2.437, 6.087, 6.641], [-2.437, 6.087, 6.641], [-2.437, 10.961, 6.641], [-7.311, 10.961, 6.641], [-2.437, 3.661, 6.641], [-2.437, 8.535, 6.641], [-7.311, 8.535, 6.641], [2.437, 3.661, 6.641], [-0.0, 9.748, 6.46], [-4.874, 9.748, 6.46], [-4.874, 14.622, 6.46], [-0.0, 4.874, 6.46], [0.002, 7.31, 5.5], [-4.873, 7.31, 5.5], [-4.873, 12.185, 5.5], [0.002, 2.436, 5.5], [-0.16, 10.304, 16.408], [2.749, 9.933, 16.461], [-4.123, 11.223, 16.136], [-2.314, 15.86, 16.449], [-5.063, 17.261, 15.621], [-0.839, 13.097, 16.147], [2.262, 13.388, 16.443], [-4.708, 14.03, 16.403], [-7.62, 14.4, 16.433], [-9.599, 16.848, 15.616], [1.035, 12.556, 19.438], [-0.886, 6.681, 19.392], [-1.87, 13.51, 19.165], [-4.841, 14.483, 19.369], [-7.77, 15.446, 19.221], [-0.182, 9.7, 19.35], [-7.027, 18.452, 19.216], [-3.144, 10.683, 19.169], [-1.187, 16.514, 19.424], [-4.164, 17.502, 19.408], [-1.152, 10.019, 22.253], [1.772, 9.044, 22.253], [-4.076, 10.994, 22.253], [-2.127, 16.843, 22.253], [-5.051, 17.818, 22.253], [-0.908, 13.187, 22.253], [2.016, 12.212, 22.253], [-3.833, 14.162, 22.253], [-6.757, 15.137, 22.253], [-9.682, 16.112, 22.253], [1.285, 12.456, 25.187], [-0.665, 6.607, 25.187], [-1.639, 13.431, 25.187], [-4.564, 14.406, 25.187], [-7.488, 15.381, 25.187], [-0.421, 9.776, 25.187], [-7.245, 18.549, 25.187], [-3.345, 10.75, 25.187], [-1.396, 16.599, 25.187], [-4.32, 17.574, 25.187]]}, "structure_relaxed_by_DFT": {"cell_angstrom": [[4.874, 4.874, 0.0], [-9.748, 9.748, 0.0], [0.0, 0.0, 30.687]], "elements": ["Mo", "Mo", "Mo", "Mo", "Mo", "Mo", "Mo", "Mo", "Si", "Si", "Si", "Si", "Mo", "Mo", "Mo", "Mo", "Mo", "Mo", "Mo", "Mo", "Mo", "Mo", "Mo", "Mo", "Si", "Si", "Si", "Si", "Mo", "Mo", "Mo", "Mo", "Mo", "Mo", "Mo", "Mo", "Mo", "Mo", "Mo", "Mo", "Si", "Si", "Si", "Si", "Mo", "Mo", "Mo", "Mo", "Mo", "Mo", "Mo", "Mo", "Mo", "Mo", "Mo", "Mo", "Si", "Si", "Si", "Si", "Mo", "Mo", "Mo", "Mo", "Sn", "Sn", "Sn", "Sn", "Sn", "Sn", "Sn", "Sn", "Sn", "Sn", "Sn", "Sn", "Sn", "Sn", "Sn", "Sn", "Sn", "Sn", "Sn", "Sn", "Sn", "Sn", "Sn", "Sn", "Sn", "Sn", "Sn", "Sn", "Sn", "Sn", "Sn", "Sn", "Sn", "Sn", "Sn", "Sn", "Sn", "Sn", "Sn", "Sn"], "positions_angstrom": [[-3.678, 4.84, 13.815], [-3.659, 9.718, 13.798], [-8.498, 9.832, 13.78], [1.228, 4.855, 13.797], [-1.238, 4.889, 13.8], [-1.245, 9.669, 13.771], [-6.077, 9.782, 13.829], [3.674, 4.917, 13.827], [2.43, 7.31, 13.709], [-2.477, 7.264, 13.74], [-2.435, 12.19, 13.763], [2.478, 2.486, 13.737], [-0.031, 7.294, 12.785], [-4.892, 7.265, 12.839], [-4.852, 12.236, 12.84], [0.029, 2.456, 12.782], [2.444, 6.095, 11.416], [-2.452, 6.076, 11.412], [-2.447, 10.956, 11.431], [-7.293, 10.982, 11.411], [-2.446, 3.654, 11.415], [-2.452, 8.515, 11.406], [-7.299, 8.543, 11.436], [2.453, 3.672, 11.412], [-4.887, 4.872, 11.426], [-4.876, 9.75, 11.436], [0.013, 0.004, 11.432], [-0.002, 4.875, 11.422], [-0.01, 7.306, 10.322], [-4.882, 7.308, 10.354], [-4.866, 12.192, 10.354], [0.01, 2.443, 10.322], [-3.656, 4.874, 9.016], [-3.656, 9.748, 9.016], [-8.53, 9.748, 9.016], [1.218, 4.874, 9.016], [-1.218, 4.874, 9.016], [-1.218, 9.748, 9.016], [-6.093, 9.748, 9.016], [3.656, 4.874, 9.016], [-2.437, 2.437, 9.016], [-2.437, 7.311, 9.016], [-7.311, 7.311, 9.016], [2.437, 2.437, 9.016], [-0.0, 7.311, 7.788], [-4.874, 7.311, 7.788], [-4.874, 12.185, 7.788], [-0.0, 2.437, 7.788], [2.437, 6.087, 6.641], [-2.437, 6.087, 6.641], [-2.437, 10.961, 6.641], [-7.311, 10.961, 6.641], [-2.437, 3.661, 6.641], [-2.437, 8.535, 6.641], [-7.311, 8.535, 6.641], [2.437, 3.661, 6.641], [-0.0, 9.748, 6.46], [-4.874, 9.748, 6.46], [-4.874, 14.622, 6.46], [-0.0, 4.874, 6.46], [0.002, 7.31, 5.5], [-4.873, 7.31, 5.5], [-4.873, 12.185, 5.5], [0.002, 2.436, 5.5], [-0.242, 10.189, 16.389], [2.681, 10.224, 16.436], [-3.943, 11.328, 16.155], [-2.173, 15.89, 16.391], [-5.293, 17.33, 15.716], [-1.008, 12.992, 16.197], [2.108, 13.334, 16.39], [-4.646, 14.144, 16.389], [-7.574, 14.051, 16.404], [-9.377, 16.734, 15.727], [1.035, 12.559, 19.369], [-0.883, 6.65, 19.357], [-1.874, 13.492, 19.13], [-4.85, 14.487, 19.302], [-7.79, 15.409, 19.063], [-0.208, 9.656, 19.282], [-7.026, 18.467, 19.061], [-3.18, 10.662, 19.106], [-1.224, 16.461, 19.33], [-4.188, 17.493, 19.368], [-1.158, 10.004, 22.21], [1.766, 9.029, 22.21], [-4.083, 10.979, 22.21], [-2.133, 16.828, 22.21], [-5.058, 17.802, 22.21], [-0.914, 13.172, 22.21], [2.01, 12.197, 22.21], [-3.839, 14.147, 22.21], [-6.763, 15.122, 22.21], [-9.688, 16.096, 22.21], [1.279, 12.441, 25.143], [-0.671, 6.592, 25.143], [-1.646, 13.416, 25.143], [-4.57, 14.391, 25.143], [-7.494, 15.365, 25.143], [-0.427, 9.76, 25.143], [-7.251, 18.534, 25.143], [-3.352, 10.735, 25.143], [-1.402, 16.584, 25.143], [-4.326, 17.559, 25.143]]}, "work_of_adhesion_is_capped": "The calculated work to part is larger than the metal's own work of cohesion, so the work of adhesion is the latter. The work to part is the interface's, and a margin of under about 0.1 J/m² doesn't settle which would break first.", "notes_on_the_results": {"warnings": ["The first layer's atoms have moved sideways against one another by 0.9 Å in rms, so that layer has turned or rearranged under the rest of the film, and the results are for that structure. In PET-MAD this placing takes 1.86 J/m² to part, against a median of 1.81 for all 16."]}, "run_times": ["search of a film's placings with PET-MAD (104 atoms): 73 s on 16 vCPUs (Intel Xeon).", "r²SCAN+rVV10 relaxation of a slab, 5 runs (40 to 104 atoms): 32 to 462 s each on 16 vCPUs (AMD EPYC, Intel Xeon)."]}